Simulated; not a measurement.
{"formula": "MgTi4O8", "space_group": "F-43m", "property": "orbital make-up of the electronic states", "method": {"name": "r²SCAN+U (U = 1.4 eV on Ti), with Löwdin's projections of the states", "program": "our DFT code", "known_error": "In our tests on eleven compounds of Cr to Ni, VASP's U, which acts on other orbitals than our DFT code's, gave the d states 1 to 9 points more of the valence edge, in one made the lowest empty state another band's, and moved the d states' centre up by up to 0.4 eV and the anion's p down by up to 0.6 in the five where those were compared, while another choice of orbitals often changes a share by 10 to 60% of itself."}, "notes": ["Our DFT code projects the states on free atoms' orbitals, made orthogonal by Löwdin's method, and our own script averages over energy, so counts and shares are approximate.", "A shell's centre is the mean energy of the middle 80% of its filled states, over all its element's atoms, and its marks are the means around their 10% and 90% points. Its count includes its share of the bonds, so a formally empty shell has one too.", "What a shell has below the lowest energy that is counted, as in the 2s bands of N, O and F, is left out, so its count can be short.", "Energies are from the valence-band top, and states are counted down to −12 eV. A shell may have gaps between its marks, so its centre is a mean and needn't be a level. Weight in a distant band can pull a mark far out, and the centre too.", "The U lowers the filled states of the shell that it acts on and raises the empty ones, so these figures depend on its size.", "The shares of the highest filled and the lowest empty state are means over any states that are degenerate with them. Those within 0.3 eV can differ, since a flatter band nearby can outweigh that state.", "The rest of the states lies in shells that aren't named, such as most elements' outer s, or in no orbital, as between the atoms. Most metals' empty p shells aren't projected on, so their neighbours' counts and shares take in part of that weight.", "The remaining notes are on the crystal's structure and ground state.", "r²SCAN+U can choose the wrong magnetic order, or give one to a crystal that really has none.", "A U can give moments to a compound with one d electron that really has none, as it does the metal SrVO₃, and VO₂, whose ions really pair."], "caution": "The crystal's structure or ground state is in some doubt; see the notes after the results.", "structure": {"cell": {"a": 8.482}, "sites": [["Mg", "4a", 0, 0, 0], ["Ti", "16e", 0.3782, 0.3782, 0.3782], ["O", "16e", 0.1364, 0.1364, 0.1364], ["O", "16e", 0.6094, 0.6094, 0.6094]], "relaxed_in": "r²SCAN+U (U = 1.4 eV on Ti)", "starting_structure": "a calculated one from the Materials Project"}, "values": {"filled_shells": {"Ti 3d": {"electrons_per_atom": 2.0, "centre_eV": -4.81, "lower_mark_eV": -6.8, "upper_mark_eV": -0.2}, "O 2p": {"electrons_per_atom": 5.0, "centre_eV": -5.15, "lower_mark_eV": -6.7, "upper_mark_eV": -3.6}}, "shares_within_0.3_eV_of_the_valence_band_top_percent": {"Ti 3d": 85, "O 2p": 14, "the rest": 2}, "shares_within_0.3_eV_of_the_conduction_band_bottom_percent": {"Ti 3d": 86, "O 2p": 12, "the rest": 2}, "shares_of_the_highest_filled_state_percent": {"Ti 3d": 81, "O 2p": 17, "the rest": 2}, "shares_of_the_lowest_empty_state_percent": {"Ti 3d": 87, "O 2p": 10, "the rest": 3}}, "ground_state": {"method": "r²SCAN+U", "program": "our DFT code", "energy_above_hull_meV_per_atom": 80, "magnetic_order": "antiferromagnetic"}, "notes_on_the_results": {"notes": ["The remaining notes are on the crystal's structure and ground state.", "In its magnetic order, a distortion strains the crystal by up to 0.8% and shifts atoms by up to 0.09 Å, which is averaged out in the structure that is given."]}, "run_times": {"this_property": ["Our DFT code, r²SCAN+U single point with density of states (26 atoms, 100 k-points, 630-point k-mesh for the density of states, spin-polarised): 7.4 min on 16 vCPUs (AMD EPYC)."]}}